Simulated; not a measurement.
{"formula": "Ba3ZnSb2O9", "space_group": "P6_3/mmc", "property": "the electronic and static permittivities, Born charges and optical vibrations at Γ", "method": {"name": "the dielectric response, starting from the crystal as relaxed in revPBE+D3", "program": "our DFT code", "run_in": "revPBE+D3", "as_run": ["Our DFT code calculated the response to a field and the vibrations at Γ by perturbation theory in revPBE+D3, for the relaxed crystal."], "by_quantity": ["birefringence: revPBE+D3, of the electrons alone, at long wavelengths; in size", "refractive index: revPBE+D3, of the electrons alone, at long wavelengths"], "in_general": "Perturbation theory gives the electronic permittivity and, except in most magnets, the Born charges. Where it can't take the ground state's functional, another stands in. Harmonic vibrations give the ions' part. Against measurements, r²SCAN's electronic permittivity was typically 5% off (HSE06's 2%), at worst 31% high or 66% low, and the top frequency 3%. Across 120 crystals, r²SCAN's static permittivity was typically 4% off below 20, and 21% above. Our DFT code gives the electrons' response and force constants. A repeat uses VASP. Our own scripts take slopes where runs give only forces or Berry phases, impose symmetry and sum rules, find the modes, and apply Gonze and Lee's formulas."}, "notes": ["Our DFT code calculated the response to a field and the vibrations at Γ by perturbation theory in revPBE+D3, for the relaxed crystal."], "caution": "Some of these results are doubtful; see the notes after them.", "values": {"electronic_permittivity": 4.33, "static_permittivity": null, "refractive_index": 2.082, "birefringence": 0.04, "lowest_optical_vibration_at_Γ_in_cm⁻¹": -52, "highest_vibration_at_Γ_without_the_longitudinal_shift_in_cm⁻¹": 730, "highest_vibration_at_Γ_with_the_longitudinal_shift_in_cm⁻¹": 730}, "structure": {"cell": {"a": 5.881, "c": 14.583}, "sites": [["Ba", "2b", 0, 0, 0.25], ["Ba", "4f", "1/3", "2/3", 0.0876], ["Zn", "2a", 0, 0, 0], ["Sb", "4f", "1/3", "2/3", 0.6517], ["O", "6h", 0.5161, 0.0322, 0.25], ["O", "12k", 0.1684, 0.3368, 0.584]], "relaxed_in": "revPBE+D3", "starting_structure": "a measured one from the Crystallography Open Database"}, "notes_on_the_results": {"notes": ["Electronic permittivity ε∞, with the ions held: 4.28 in the plane of a and b and 4.45 along c, with a mean of 4.33. Well below the gap and above the vibrations, the mean gives a refractive index of 2.082, and the birefringence is 0.040, with the higher index for a field along c.", "Born charges in e, as means over directions: Ba1 +2.78, Ba2 +2.87, Zn +2.88, Sb +4.09 (principal values +3.74, +3.74 and +4.80), O1 −2.13 (principal values −2.60, −2.05 and −1.75), O2 −2.20 (principal values −2.92, −1.84 and −1.84).", "The static permittivity is too unsure to count as a result. A vibration at Γ is imaginary, at 52i cm⁻¹, so in revPBE+D3 the crystal would distort, unless zero-point motion or heat holds it. The ions' response holds only at a minimum. Moving the atoms along the vibration at 52i cm⁻¹ would lower the space group to P6_3/m. As calculated, the static permittivity would be 22.0 in the plane of a and b and 27.7 along c, with a mean of 23.9.", "Optical vibrations at Γ, without the longitudinal shift, run from 52i to 730 cm⁻¹, and number 87. Other imaginary ones lie at 45i cm⁻¹. The lowest one's kinetic energy is 100% O, and the highest one's 94% O. With the field that a long polar wave brings, the polar vibrations reach 705 cm⁻¹ at most, so the highest frequency is still the 730 of one that isn't polar.", "By site, the lowest vibration's kinetic energy is 83% O2 and 17% O1."], "on_the_method": {"caveats": ["The static permittivity is too unsure to count as a result. A vibration at Γ is imaginary, at 52i cm⁻¹, so in revPBE+D3 the crystal would distort, unless zero-point motion or heat holds it.", "Other imaginary ones lie at 45i cm⁻¹."]}}, "run_times": {"this_calculation": ["Our DFT code, revPBE+D3 DFPT Γ-point phonons, permittivity and Born charges with their ground state (30 atoms, 50 k-points, 50-point k-mesh for the density and further k-points of its own for the field's response): 67 s on 16 vCPUs (AMD EPYC)."]}}